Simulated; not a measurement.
{"formula": "La5Sb3Br", "space_group": "P6_3/mcm", "property": "phonon-limited electrical resistivity", "method": {"name": "Harmonic phonons and their coupling to the electrons by linear response in r²SCAN, without spin–orbit coupling, and then the Boltzmann equation, whose result our own script scales to the converged plasma energy", "program": "dft", "known_error": "In our tests it gave 0.35 to 1.6 times the measured resistivities of 37 compounds, and typically 0.85 times."}, "notes": ["The mesh of phonons stands for a supercell 14 Å wide. The electrons' smearing of 0.4 eV, with which the phonons were calculated, can hide a weak charge-density wave. For the sums over the Fermi surface, the phonons and their coupling were interpolated onto a much denser mesh.", "The resistivity that is given without an axis is the inverse of the conductivity's mean over directions, the mean free path is a mean too, and the plasma energy a root mean square.", "The mean free path isn't scaled to the converged plasma energy, and its convergence with the mesh for the Fermi surface wasn't checked. With an eighth of the points on the mesh for the Fermi surface, the resistivity comes out within 1%, and the wire's differs by under 1%. The full mesh's density of states is within 3% of the converged one. The phonons' own mesh wasn't refined.", "In our tests on 20 superconductors, λ in r²SCAN was typically 1.5 times the value inferred from experiment."], "values": {"resistivity_300K_microohm_cm": 78, "resistivity_by_axis_300K_microohm_cm": {"a": 140, "c": 42}, "resistivity_rise_300K_percent_per_K": 0.34, "resistivity_77K_microohm_cm": 16, "resistivity_of_8nm_wire_along_best_of_three_axes_300K_microohm_cm": 54, "current_weighted_mean_free_path_300K_nm": 4.7, "drude_lifetime_300K_fs": 12, "electronic_thermal_conductivity_by_wiedemann_franz_300K_W_per_m_K": 9.4, "plasma_energy_eV": 2.3, "plasma_energy_by_axis_eV": {"a": 1.7, "c": 3.2}, "root_mean_square_fermi_speed_1e6_m_per_s": 0.32, "states_of_both_spins_at_fermi_level_per_eV_per_atom": 0.61, "electron_phonon_coupling_lambda": 0.35, "transport_electron_phonon_coupling": 0.38, "phonon_energy_below_which_half_of_the_transport_coupling_lies_meV": 11, "phonon_energy_below_which_half_of_the_resistivity_at_77K_lies_meV": 11}, "structure": {"cell": {"a": 9.639, "c": 6.756}, "sites": [["La", "4d", "1/3", "2/3", 0], ["La", "6g", 0.2756, 0, 0.25], ["Sb", "6g", 0.6181, 0, 0.25], ["Br", "2b", 0, 0, 0]], "relaxed_in": "r²SCAN+rVV10", "starting_structure": "a calculated one from the Materials Project"}, "ground_state": {"method": "r²SCAN+rVV10", "program": "dft", "energy_above_hull_meV_per_atom": 0, "magnetic_order": "none"}, "notes_on_the_results": {"notes": ["The values aren't for the structure given, but for the one to which it relaxes again in r²SCAN without dispersion forces, where its volume is 1.6% larger.", "In μΩ cm, the resistivity is 1207 times the transport coupling, λ_tr, over the square of the plasma energy in eV, times 0.98 for how fully 300 K excites the phonons, and times 0.93 for the rest: the current favours the states that scatter least, and the bands change within kT of the Fermi level. The rise with temperature and the value at 77 K are by Ziman's formula, which at 77 K lay 10 to 80% above the full Boltzmann equation in our tests.", "The wire is a square one along c, the best of three directions at right angles, whose walls scatter every electron diffusely. Wires in other directions may differ: in our two tests on cubic metals, they gave up to 7% more in NiAl, and about twice as much in ReO₃."]}, "run_times": {"this_property": ["r²SCAN single point (18 atoms, 36 k-points): 28 s on 4 vCPUs (Intel Xeon).", "r²SCAN single point (18 atoms, 200 k-points): 26 s on 16 vCPUs (Intel Xeon).", "r²SCAN relaxation (18 atoms, 96 k-points, 5 steps): 16 s on 16 vCPUs (Intel Xeon).", "r²SCAN DFPT electron–phonon coupling with its ground state, Boltzmann resistivity and Eliashberg equations (18 atoms, 4×4×4 k-mesh, 2×2×2 q-mesh, 12×12×12 fine k- and q-mesh): 47 min on 60 vCPUs (Intel Xeon).", "Together these used 47 vCPU-hours."]}}